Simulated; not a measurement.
{"material": "amorphous CaO on monolayer WSe₂", "family": "amorphous insulators on monolayer channels", "design": {"channel": "WSe2", "host": "Ca", "guest": null, "share": 0.5, "nitrogen": 0}, "what": "band alignment of amorphous CaO and monolayer WSe₂, as the mean of the stacks that pass their tests", "method": "A stack is periodic, with one perfect trigonal prismatic sheet of 12 formula units between the two faces of a film of the insulator. The film was melted and quenched alone by the learned potential PET-MAD, with every mass set to 25 u, and four hydrogens on each face, which extra anions balance (two H₂O in an oxide). Restraints kept it within 21 Å, the anions apart, and each hydrogen on an anion near its face. That potential, with D3's dispersion, laid the sheet on the film and set the stack's height. Then r²SCAN+rVV10 relaxed its atoms for up to about eight steps at Γ, and r²SCAN at one other k-point lined up the sheet and the film's middle by the potentials at their atoms. The insulator's edges are medians over 4 cells of the glass alone, which PET-MAD quenched and r²SCAN relaxed. They are from PBE0 with 1/ε∞ of exact exchange, in one snapshot of PET-MAD's zero-point and 300 K vibrations. The sheet is cut from the 2H crystal, as r²SCAN+rVV10 relaxes that. Its edges are the free sheet's in HSE06, each moved as spin–orbit coupling moves r²SCAN's. The code is our DFT code, but for the crystal, the spin–orbit shifts and the glass's ε∞, which are VASP's. VASP is version 6.6.1, in our patched build r9 for the channel, and our patched build r10 for the permittivity. Stacks and cells of the glass are tested by their structures, with limits of our own, and those that fail are left out of the means. A stack fails if its film flew apart in the melt, if its film is polarised, if it holds a molecule of N₂, or if it partly crystallised. A cell of the glass fails for either of the last two reasons, and also counts as partly crystallised if neighbouring cations' bond-order vectors q₆ overlap by over 0.5 on average. One with a bond between two anions is also run in r²SCAN on 2×2×2 k-points, and fails unless it has a gap of at least 0.5 eV there. Any that fail several tests are counted under only one. The method's own check against measurements was made without these tests. A film counts as polarised if its ions' formal charges, such as −2 for O, add up to a dipole of over 15 e Å, or if its potential varies by over 1 eV with depth. That potential is r²SCAN's at the atoms, less the bulk glass's, averaged over each of six layers 3 Å deep, and without the part that the two surfaces share in the median of this design's films. Here fewer than three stacks passed, which is too few for a mean. PET-MAD gives forces in two ways, as the gradient of its energy and by a quicker direct prediction, which needn't agree with it. The glass alone was quenched with the gradient. The stacks, and the glasses in the method's own check against measurements, were quenched with the direct forces. The optical permittivity is from r²SCAN in VASP.", "check_against_measurements": {"summary": "This method failed its check, against 20 barriers for holes by photoemission on MoS₂ and WS₂ of one or more layers. A change of insulator was 1.31 eV off (root mean square), where 0.5 was allowed and predicting no change gives 1.28. The values were 1.0 eV off, and the worst, one each of TiO₂ and ZnO, 2.5 eV. Three changes of channel on silica were 0.95 eV off, against 0.57. Six conduction edges by internal photoemission were from 0.4 eV too low to 1.4 eV too high. These figures are from before hydrogen was tethered to the anions in the melt. The channel's gap, which the barrier for electrons subtracts, is unchecked, as are the density, the permittivity and the bonds.", "properties": {}}, "caveats": ["A stack has a gap if r²SCAN gives it over 0.3 eV at its one k-point. The others are averaged in, and the mean is unsound if they are the majority.", "By our own rule, a cell is partly crystallised if its cations' strongest Bragg peak is over half a perfect crystal's. Glassy ones have 0.15 to 0.4 of it, and some lie between.", "The hybrid's gaps of these glasses can miss those of real films by about 2 eV either way. Silica's is 9.9 eV against a measured 8.9 (Afanas'ev and Stesmans, 2000).", "The quick quench leaves defects in some films, such as molecules of water, or silicon with under four anions."], "caution": "Some of these results are doubtful; see the notes after them.", "percent_of_stacks_with_a_gap": null, "channel_gap_ev": 1.763, "values": {"electron_barrier_ev": null, "hole_barrier_ev": null, "insulator_gap_ev": 4.99, "density_g_cm3": 2.974, "optical_permittivity": 3.377}, "standard_errors_of_sampling": {"electron_barrier_ev": null, "hole_barrier_ev": null, "insulator_gap_ev": 0.072, "density_g_cm3": 0.023, "optical_permittivity": 0.011}, "standard_deviation_between_stacks_ev": null, "with_the_glass_edges_from": {"r2scan": {"electron_barrier_ev": null, "hole_barrier_ev": null}, "hse06": {"electron_barrier_ev": null, "hole_barrier_ev": null}, "dielectric_dependent_pbe0_at_rest": {"electron_barrier_ev": null, "hole_barrier_ev": null}}, "tests_of_the_structures": {"stacks": {"calculated": 16, "passed": 2, "partly_crystallised": 9, "polarised": 5}, "cells_of_the_glass": {"calculated": 6, "passed": 4, "partly_crystallised": 2}}, "estimate_for_four_sheets": {"how": "No such stack was calculated. Four free sheets' edges are placed by the potentials at their outermost sheet's atoms, in the monolayer's line-up. They are from a 6×6 k-mesh, which can widen the gap by about 0.1 eV.", "electron_barrier_ev": null, "hole_barrier_ev": null, "channel_gap_ev": 1.59}, "definitions": "The barrier for holes is the channel's valence edge less the insulator's, and that for electrons is the insulator's conduction edge less the channel's. By our own rule, the glass's valence edge passes over one filled level for every 20 anions, which in oxides usually puts it 0.2 to 0.7 eV under the highest, and with nitrogen can put it further. Its conduction edge passes over up to as many empty levels that are spread over fewer than ten atoms.", "notes_on_the_results": {"caveats": ["The barriers rest on the dipoles of the film's faces, which the potential and the assumed amount of hydrogen set, and the standard errors leave that out. The potential feels no long-range field, and nothing keeps a film unpolarised. So a stack's barriers are for the film's middle, between faces whose own can differ by up to 1 eV in the stacks that count. An insulator that is grown on a sheet may meet it quite differently, and its screening of the sheet's gap isn't included."], "why_null": "Values of percent_of_stacks_with_a_gap, electron_barrier_ev, hole_barrier_ev and standard_deviation_between_stacks_ev that aren't known to be sound are left out."}, "run_times": ["r²SCAN and HSE06 on the channel in our DFT code, 2 runs (3 to 12 atoms): 24 to 45 s each on 16 vCPUs (AMD EPYC, Intel Xeon).", "melt and quench of the film with PET-MAD, 16 runs (144 atoms): 1,936 to 2,620 s each on 4 vCPUs (AMD EPYC).", "relaxation of the sheet on the film with PET-MAD and D3, 16 runs (180 atoms): 167 to 619 s each on 4 vCPUs (AMD EPYC, Intel Xeon).", "r²SCAN+rVV10 relaxation of the stack in our DFT code, 16 runs (180 atoms): 101 to 288 s each on 16 vCPUs (AMD EPYC, Intel Xeon).", "melt, quench and vibrations of the glass with PET-MAD, on its energy's gradient, 6 runs (112 atoms): 2,857 to 2,943 s each on 4 vCPUs (AMD EPYC).", "r²SCAN relaxation of the glass in our DFT code, 6 runs (112 atoms): 102 to 581 s each on 16 vCPUs (AMD EPYC, Intel Xeon).", "levels of the glass in our DFT code, once with HSE06 and twice with dielectric-dependent PBE0, 6 runs (112 atoms): 280 to 497 s each on 16 vCPUs (AMD EPYC)."]}